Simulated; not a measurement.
{"formula": "LuIr3B2", "space_group": "P6/mmm", "property": "Seebeck coefficient against doping and temperature", "of": {"carriers": "electrons"}, "method": {"name": "Boltzmann equation at a constant relaxation time, on r²SCAN's bands with spin–orbit coupling", "program": "The DFT code and BoltzTraP2 26.3.1", "known_error": "In our tests on six undoped semimetals at 300 K, it had the wrong sign in four, and missed the measured coefficients by 9 to 177 μV/K. In later tests with the DFT code on ScAs and WSi₂, whose bands overlap by over 1 eV, it had the right signs, and missed their small coefficients by up to 7 μV/K. Our only test on a doped crystal whose bands overlap by over 0.1 eV in r²SCAN was Cu₃SbSe₄, which is really a semiconductor, and there it missed measured coefficients by up to 340 μV/K."}, "notes": ["Each mass is that of one parabolic band with as many electrons and the same conductivity or Seebeck coefficient. Those are of the electrons alone, and count the undoped crystal's own among them.", "The values without an axis are for grains of all orientations side by side.", "While one sign of carrier conducts, the coefficient depends on how the relaxation time changes with energy, and not on its length. The second set of values has scattering in proportion to the density of states, which in doped crystals missed measurements by more, nearly always falling short, and sometimes had the wrong sign. Among undoped semimetals it had the measured sign in CoSi, NbP, NbAs, TaAs and ScAs, but on r²SCAN's bands not in Fe₂VAl.", "Doping only moves the Fermi level in the static crystal's bands, which is crude at 10²¹ per cm³. Phonon drag and polarons are left out, and whether the crystal can be so doped or so heated isn't calculated."], "caution": "Some of these results are doubtful; see the notes after them.", "structure": {"cell": {"a": 5.418, "c": 3.107}, "sites": [["Lu", "1a", 0, 0, 0], ["Ir", "3g", 0.5, 0, 0.5], ["B", "2c", "1/3", "2/3", 0]], "relaxed_in": "r²SCAN", "starting_structure": "a calculated one from the Materials Project"}, "values": {"net_doping_per_cm3": [1e+18, 1e+19, 1e+20, 1e+21], "seebeck_coefficient_microvolt_per_K": {"300 K": [-11, -11, -11, -12], "600 K": [-21, -21, -21, -22], "900 K": [-29, -29, -29, -29]}, "seebeck_coefficient_with_scattering_by_density_of_states_microvolt_per_K": {"300 K": [-12, -12, -11, -7], "600 K": [-16, -16, -16, -17], "900 K": [-25, -25, -25, -27]}, "seebeck_coefficient_by_axis_microvolt_per_K": {"a": {"300 K": [-5, -5, -5, -3], "600 K": [-12, -12, -11, -9], "900 K": [-20, -20, -20, -17]}, "c": {"300 K": [-14, -14, -15, -16], "600 K": [-27, -27, -27, -28], "900 K": [-34, -34, -35, -35]}}, "conductivity_over_relaxation_time_1e18_per_ohm_m_s": {"300 K": [330, 330, 340, 360], "600 K": [340, 340, 340, 360], "900 K": [340, 340, 340, 360]}, "conductivity_over_relaxation_time_by_axis_1e18_per_ohm_m_s": {"a": {"300 K": [190, 190, 190, 190], "600 K": [190, 190, 190, 190], "900 K": [180, 180, 180, 190]}, "c": {"300 K": [620, 630, 630, 680], "600 K": [640, 640, 650, 700], "900 K": [660, 660, 660, 710]}}, "undoped_seebeck_coefficient_microvolt_per_K": {"300 K": -11, "600 K": -21, "900 K": -29}, "undoped_seebeck_coefficient_with_scattering_by_density_of_states_microvolt_per_K": {"300 K": -12, "600 K": -16, "900 K": -25}, "undoped_seebeck_coefficient_by_axis_microvolt_per_K": {"a": {"300 K": -5, "600 K": -12, "900 K": -20}, "c": {"300 K": -14, "600 K": -27, "900 K": -34}}, "undoped_conductivity_over_relaxation_time_1e18_per_ohm_m_s": {"300 K": 330, "600 K": 340, "900 K": 340}, "undoped_conductivity_over_relaxation_time_by_axis_1e18_per_ohm_m_s": {"a": {"300 K": 190, "600 K": 190, "900 K": 180}, "c": {"300 K": 620, "600 K": 640, "900 K": 660}}, "undoped_carriers_of_each_sign_per_cm3": {"300 K": 2.4e+21, "600 K": 2.5e+21, "900 K": 2.7e+21}, "fermi_level_above_the_conduction_band_bottom_eV": {"300 K": [0.73, 0.73, 0.73, 0.77], "600 K": [0.73, 0.73, 0.73, 0.77], "900 K": [0.73, 0.73, 0.73, 0.77]}, "conductivity_mass_in_electron_masses": {"300 K": [0.46, 0.46, 0.46, 0.46], "600 K": [0.46, 0.46, 0.46, 0.47], "900 K": [0.47, 0.47, 0.47, 0.48]}, "seebeck_mass_in_electron_masses": {"300 K": [2.4, 2.4, 2.4, 2.5], "600 K": [2.3, 2.3, 2.3, 2.4], "900 K": [2.2, 2.2, 2.2, 2.2]}, "highest_power_factor_over_relaxation_time_1e10_W_per_m_K2_s": {"300 K": 4.7, "600 K": 17, "900 K": 30}, "doping_at_that_power_factor_per_cm3": {"300 K": 1e+21, "600 K": 1e+21, "900 K": 1e+21}, "seebeck_coefficient_at_that_power_factor_microvolt_per_K": {"300 K": -12, "600 K": -22, "900 K": -29}, "overlap_of_these_bands_eV": 1.36}, "ground_state": {"method": "r²SCAN", "program": "dft", "energy_above_hull_meV_per_atom": 14, "magnetic_order": "none"}, "notes_on_the_results": {"notes": ["The undoped crystal's own electrons and holes change the coefficient by 10 μV/K or more up to 10²¹ per cm³ at 300 K, up to 10²¹ at 600 K and up to 10²¹ at 900 K, and the second set's often at heavier doping and lower temperature too. Those values hang on the overlap, and on giving electrons and holes the same relaxation time. r²SCAN can close a real gap.", "The bands have an overlap of 1.36 eV, against an overlap of 1.30 eV without spin–orbit coupling. A narrow gap or an overlap can change much with the method, and these results with it.", "Within 0.3 eV of their bottom, the conduction bands have minima at A (one valley). Valleys with a barrier of under 15 meV between them count as one.", "BoltzTraP2 interpolated the bands from 806 k-points that symmetry leaves distinct, and misses further points in and around the overlap by about 5 meV.", "If the real crystal has a gap, even HSE06 may leave it too narrow or closed, since the structure was relaxed without one, which can move the bonds that set it.", "The undoped values hang on the overlap, and the coefficient above all on the assumption that electrons and holes have the same relaxation time.", "The highest power factor is sought among the dopings of 10¹⁷ to 10²¹ per cm³ that give the coefficient the carriers' own sign, and leave the Fermi level within 0.5 eV of the overlap. At 300, 600 and 900 K it is still rising at one of those limits. At 300, 600 and 900 K its coefficient is under 100 μV/K in size, so the carriers' own conduction of heat would leave a poor thermoelectric."]}, "run_times": {"this_property": ["r²SCAN+SOC single point with band energies, 4 runs (6 atoms, 832 k-points): from 14 s (bands at 56 k-points) to 27 s (bands at 254 k-points) on 16 vCPUs, summing to 84 s.", "BoltzTraP2, band interpolation and Boltzmann transport (6 atoms, 10 bands, 806 irreducible k-points): 56 s on 4 vCPUs (AMD EPYC).", "BoltzTraP2, band interpolation and search for valleys (6 atoms, 10 bands, 806 irreducible k-points): 49 s on 4 vCPUs (AMD EPYC).", "Together these used 29 vCPU-minutes."]}}